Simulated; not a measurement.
{"formula": "Mg4NiO5", "space_group": "C2/m", "property": "lattice thermal conductivity", "of": {"temperature_K": 300}, "method": {"name": "the phonons' Boltzmann equation with three-phonon, four-phonon and isotope scattering but none by spins, and wave-like tunnelling between branches, on forces from r²SCAN+U", "program": "The DFT code, phono3py 4.13 and FourPhonon 1.3, with our own scripts for the force constants", "known_error": "In our test of r²SCAN near 300 K on 44 crystals that are bonded in three dimensions, it lay typically 13% above single crystals' measured values and 50% above polycrystals', and one in ten was off by a factor of 2. None of those was a metal or a magnet, or held hydrogen."}, "notes": ["The crystal is taken as perfectly ordered, and any mixing of its elements on one kind of site, as in a solid solution, would usually lower the conductivity, and greatly if their masses differ widely.", "The conductivity is a mean over directions, for the perfect lattice as it is at 0 K, whether or not that survives to this temperature.", "The force constants were fitted to the forces in 142 randomly displaced supercells, with Born charges found by perturbation theory with PBEsol+U, on the crystal as relaxed in that, with a U of 6.2 eV on Ni.", "The forces are those of the ferromagnetic state that was calculated, at 0 K. Heat that the spins carry is left out, and so is their scattering of phonons. That scattering would lower the lattice's part, above all where the spins are disordered. In our test at 300 K, MnF₂, MnO and MnTe, and NiO and Fe₂O₃ with a U, came out at 0.7 to 1.4 times their measured conductivities, but Cr₂O₃ at 3.4 times.", "The strongest bonds set the cubic forces' share, which says little of a loosely held atom.", "The carriers' medians are weighted by the heat that each mode carries, and that of the free path needn't be the product of the other two. These medians follow whichever modes still carry the heat, so more scattering can raise them.", "Branches are counted from the lowest at each wavevector.", "The phonons' mesh has 1,050 wavevectors, and a listed mode's share of the heat is that of all its equivalent wavevectors together. The modes nearest Γ also stand for the longer waves that the mesh misses, so their shares, and those of the lowest frequencies, depend on the mesh.", "Tunnelling between branches is in the conductivity, and is left out of the shares of the heat and of the medians.", "The grains' walls are taken to scatter every phonon. The values by axis within one grain have the bulk crystal's tunnelling.", "An element's sites are numbered in the order in which the structure lists them.", "The heat capacity and the diffusivity too are the vibrations' alone.", "Wavevectors q are in the reciprocal axes of the conventional cell.", "The remaining notes are on the crystal's structure and ground state.", "In our tests on oxides of divalent Mn or Ni, the gap in r²SCAN with a U was mostly too narrow, by up to 1.8 eV.", "r²SCAN+U can choose the wrong magnetic order, or give one to a crystal that really has none."], "caution": "The crystal's structure or ground state is in some doubt; see the notes after the results.", "structure": {"cell": {"a": 9.839, "b": 2.972, "c": 7.266, "beta": 119.47}, "sites": [["Mg", "4i", 0.202, 0, 0.8004], ["Mg", "4i", 0.4017, 0, 0.6031], ["Ni", "2a", 0, 0, 0], ["O", "2c", 0, 0, 0.5], ["O", "4i", 0.2006, 0, 0.3014], ["O", "4i", 0.3985, 0, 0.1004]], "relaxed_in": "r²SCAN+U (U = 2.4 eV on Ni)", "starting_structure": "a calculated one from the Alexandria database"}, "values": {"conductivity_W_per_m_K": 25, "conductivity_by_axis_W_per_m_K": {"a": 25, "b": 32, "c": 22}, "principal_conductivities_W_per_m_K": [19, 25, 32], "isotopically_pure_conductivity_W_per_m_K": 27, "conductivity_in_100_nm_grains_W_per_m_K": 14, "conductivity_by_axis_within_one_100_nm_grain_W_per_m_K": {"a": 13, "b": 18, "c": 12}, "frequency_below_which_heat_is_carried_in_100_nm_grains_cm-1": {"50%": 192, "90%": 414}, "percent_of_heat_by_the_lowest_three_branches_in_100_nm_grains": 51, "lattice_thermal_diffusivity_mm2_per_s": 7.5, "isochoric_heat_capacity_MJ_per_m3_K": 3.35, "heat_carriers": {"median_free_path_nm": 67, "median_speed_km_per_s": 5.2, "median_lifetime_ps": 13, "percent_of_heat_capacity_that_carries_half_the_heat": 0.62}, "frequency_below_which_heat_is_carried_cm-1": {"50%": 111, "90%": 351}, "percent_of_heat_by_frequency_cm-1": {"0 to 50": 13, "50 to 100": 35, "100 to 150": 17, "150 to 200": 8, "200 to 250": 4, "250 to 300": 6, "300 to 350": 7, "350 to 400": 4, "400 to 450": 3, "over 450": 4}, "percent_of_heat_by_branch": {"1": 14, "2": 41, "3": 17, "4": 3, "5": 2, "6": 2, "7 to 30": 21}, "modes_that_carry_the_most_heat": [{"branch": 2, "at": "q = (0, 1/15, 0)", "equivalent_wavevectors": 2, "frequency_cm-1": 43, "speed_km_per_s": 5.8, "lifetime_ps": 250, "percent_of_heat": 5.7}, {"branch": 2, "at": "q = (1/5, 0, −1/7)", "equivalent_wavevectors": 2, "frequency_cm-1": 44, "speed_km_per_s": 5.7, "lifetime_ps": 200, "percent_of_heat": 4.1}, {"branch": 2, "at": "q = (1/5, 1/15, −1/7)", "equivalent_wavevectors": 4, "frequency_cm-1": 61, "speed_km_per_s": 5.6, "lifetime_ps": 120, "percent_of_heat": 4.0}, {"branch": 1, "at": "q = (1/5, 1/15, −1/7)", "equivalent_wavevectors": 4, "frequency_cm-1": 61, "speed_km_per_s": 5.5, "lifetime_ps": 110, "percent_of_heat": 3.6}, {"branch": 3, "at": "q = (0, 1/15, 0)", "equivalent_wavevectors": 2, "frequency_cm-1": 68, "speed_km_per_s": 8.9, "lifetime_ps": 38, "percent_of_heat": 2.0}, {"branch": 2, "at": "q = (1/5, 1/15, 0)", "equivalent_wavevectors": 4, "frequency_cm-1": 61, "speed_km_per_s": 5.6, "lifetime_ps": 56, "percent_of_heat": 1.9}, {"branch": 3, "at": "q = (0, 1/15, 1/7)", "equivalent_wavevectors": 4, "frequency_cm-1": 96, "speed_km_per_s": 8.7, "lifetime_ps": 22, "percent_of_heat": 1.7}, {"branch": 3, "at": "q = (1/5, 0, −1/7)", "equivalent_wavevectors": 2, "frequency_cm-1": 70, "speed_km_per_s": 8.9, "lifetime_ps": 36, "percent_of_heat": 1.7}], "heat_capacity_weighted_anharmonic_linewidth_percent_of_frequency": 0.85, "cubic_forces_at_classical_thermal_displacements_percent_of_harmonic": 13, "four_phonon_percent_of_heat_carrying_phonons_scattering": 6, "tunnelling_percent_of_conductivity": 2}, "ground_state": {"method": "r²SCAN+U", "program": "dft", "energy_above_hull_meV_per_atom": 6, "magnetic_order": "ferromagnetic", "kind_of_order_is_decided_in_this_method": false}, "notes_on_the_results": {"notes": ["The direction of the lowest principal value lies 18° from the normal to a and b.", "The conductivity would be 7% higher without four-phonon scattering, and unchanged in the relaxation-time approximation.", "Our own correction for the longest sound waves, which phono3py's mesh samples poorly, gives 14% of the conductivity.", "Tunnelling isn't calculated again for the mean values without four-phonon scattering, with one isotope of each element and in grains, but is held at 0.61 W/(m K).", "By the fitted force constants, the lowest optical mode at Γ is 204 cm⁻¹, moving the atoms mostly along b, with 65% of its kinetic energy on Ni, 24% on Mg (19% on Mg2) and 11% on O; and the lowest mode of the waves that double the cell, at q = (0, 0, 1/2), is 130 cm⁻¹, moving the atoms mostly along b, with 60% of its kinetic energy on Ni, 21% on O (16% on O3) and 19% on Mg (16% on Mg1).", "A separate calculation of its harmonic spectrum, by frozen waves, found no imaginary mode at its own wavevectors.", "The remaining notes are on the crystal's structure and ground state.", "The magnetic order is undecided, since the lowest states are too close to rank with confidence.", "The gap depends on the order: in r²SCAN+U and on the same k-points, another state, with opposed spins and no net moment, has a gap that is 0.05 eV wider."]}, "run_times": {"this_property": ["Drawing of randomly displaced supercells: 2 s on 4 vCPUs (AMD EPYC).", "r²SCAN+U single point, 82 runs (spin-polarised): from 9 s (30 atoms, 20 k-points) to 35 s (50 atoms, 18 k-points) on 16 vCPUs (AMD EPYC), summing to 22 min.", "r²SCAN+U single point, 64 runs (spin-polarised): from 12 s (30 atoms, 12 k-points) to 42 s (40 atoms, 2×2×2 k-mesh) on 4 vCPUs (AMD EPYC), summing to 22 min.", "PBEsol+U single point, 2 runs (10 atoms, spin-polarised): 9 s (108 k-points) and 18 s (432 k-points) on 4 vCPUs (AMD EPYC).", "PBEsol+U relaxation (10 atoms, 108 k-points, spin-polarised, 5 steps): 13 s on 4 vCPUs (AMD EPYC).", "PBEsol+U single point with band energies, 2 runs (10 atoms, 432 k-points, spin-polarised): 8 s (bands at 57 k-points) and 12 s (bands at 219 k-points) on 16 vCPUs (AMD EPYC).", "PBEsol+U single point with band energies (10 atoms, 432 k-points, bands at 15 k-points, spin-polarised): 16 s on 4 vCPUs (AMD EPYC).", "PBEsol+U DFPT permittivity and Born charges with their ground state (10 atoms, 108 k-points, 160-point k-mesh for the field's response in a reduced basis, 672-point k-mesh for the sum of the electric susceptibility, spin-polarised): 96 s on 16 vCPUs (AMD EPYC).", "phono3py and FourPhonon, phonon Boltzmann transport with three-phonon scattering and randomly sampled four-phonon processes, after a fit of force constants to given forces (10 atoms, 1,050 three-phonon q-points): 6.6 min on 16 vCPUs (Intel Xeon).", "Together these used 9.6 vCPU-hours."]}}